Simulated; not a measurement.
{"formula": "La2RhIn8", "space_group": "P4/mmm", "property": "relaxed structure and formation energy", "method": {"name": "r²SCAN", "program": "dft", "known_error": "On alloys and other crystals with few anions or none in our tests, it missed measured formation enthalpies by 0.05 eV per atom and volumes by 1.5% on average."}, "notes": ["A learned potential took the relaxation's first steps, and DFT finished it. No distortion of lower symmetry was looked for, except any that an order of spins or orbitals brings, so the crystal may be unstable against one.", "The hull is built from a list of measured and predicted phases of these elements, in the same method. Most of those were relaxed by a learned potential and then loosely by DFT, which in a few left the potential's cell as it was.", "In our tests the cohesive energies of 22 transition metals missed by 0.4 eV per atom on average, and a compound carries its elements' errors in proportion.", "The states at the Fermi level are averaged over about 0.1 eV.", "A label such as In1 counts that element's sites, in the structure's order.", "The formation energy is relative to double hcp La, fcc Rh and tetragonal In.", "Our list of phases has no other structure of this formula, so none was compared."], "values": {"formation_energy_eV_per_atom": -0.586, "energy_above_hull_meV_per_atom": 1, "cohesive_energy_eV_per_atom": 3.54, "band_gap_eV": 0.0, "states_at_fermi_level_per_eV_per_atom": 0.39, "unenhanced_sommerfeld_coefficient_mJ_per_K2_per_mol_of_atoms": 0.91, "density_g_per_cm3": 7.78, "volume_Å3_per_atom": 25.21, "magnetic_order": "none", "dimensions_of_bonding": 3, "is_polar": false, "nearest_neighbours_Å": {"Rh–In": 2.78, "In–In": 2.93, "La–In": 3.32}, "neighbours": {"La": "12 In (4 at 3.32, 4 at 3.34 and 4 at 3.38 Å)", "Rh": "8 In at 2.78 Å [cube]", "In1": "8 In (4 at 3.34 and 4 at 3.38 Å) and 4 La at 3.38 Å [cuboctahedron]", "In2": "8 In (4 at 3.32 and 4 at 3.38 Å) and 4 La at 3.34 Å [cuboctahedron]", "In3": "2 Rh at 2.78 Å, 7 In (1 at 2.93, 2 at 3.32 and 4 at 3.34 Å) and 2 La at 3.32 Å"}, "shortest_distances_of_other_pairs_Å": {"La–Rh": 3.8}, "lowest_mixture_of_other_formulas": [{"formula": "LaRhIn5", "space_group": "P4/mmm", "share_of_atoms": 0.636, "formation_energy_eV_per_atom": -0.582, "structure_is_from": "the Materials Project"}, {"formula": "LaIn3", "space_group": "P6_3/mmc", "share_of_atoms": 0.364, "formation_energy_eV_per_atom": -0.598, "structure_is_by_analogy": true}], "energy_above_that_mixture_meV_per_atom": 1}, "measured": ["Measured at 297 K: a = 4.698 Å and c = 12.344 Å (Macaluso et al., Chemistry of Materials, 2003; COD 4000241). The relaxed volume is 1.8% larger. In the measured cell, the relaxed fractional coordinates put every atom within 0.03 Å of its measured place.", "Measured: volume 24.77 Å³/atom (293 K, diffraction)."], "structure": {"cell": {"a": 4.721, "c": 12.442}, "sites": [["La", "2g", 0, 0, 0.3055], ["Rh", "1a", 0, 0, 0], ["In", "2e", 0, 0.5, 0.5], ["In", "2h", 0.5, 0.5, 0.3055], ["In", "4i", 0, 0.5, 0.1177]], "relaxed_in": "r²SCAN", "before_relaxation": {"source": "a measured one from the Crystallography Open Database", "space_group": "P4/mmm", "cell": {"a": 4.698, "c": 12.344}, "sites": [["La", "2g", 0, 0, 0.3063], ["Rh", "1a", 0, 0, 0], ["In", "2e", 0, 0.5, 0.5], ["In", "2h", 0.5, 0.5, 0.3037], ["In", "4i", 0, 0.5, 0.1179]]}}, "notes_on_the_results": {"notes": ["The relaxed crystal is itself among the listed phases, and the Materials Project or the COD lists a sample in its space group.", "No moments survive from a start with parallel spins."]}, "run_times": {"relaxation_and_ground_state": ["r²SCAN single point, 4 runs (11 atoms): from 7 s (128 k-points, light settings) to 61 s (128 k-points, spin-polarised, light settings) on 4 vCPUs, summing to 1.9 min.", "r²SCAN relaxation (11 atoms, 128 k-points, 6 steps): 20 s on 16 vCPUs (AMD EPYC).", "r²SCAN single point with band energies (11 atoms, 196 k-points, bands at 104 k-points): 7 s on 16 vCPUs (AMD EPYC).", "Together these used 15 vCPU-minutes."]}}